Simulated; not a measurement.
{"fragment": "CCHCHCHC", "formula": "C5H3", "face": "RuAl(110)", "about": "Part of a network of reactions for the thermal atomic layer deposition of RuAl on itself. The slab was cut from the crystal at rev-vdW-DF2's lattice (a = 2.993 Å), and is 6.3 Å thick, with its lowest 50% of atoms held and Al and Ru outermost. In rev-vdW-DF2 its surface energy is 42% above that of the lowest face that was tried, (100), at chemical potentials midway between those of the film's equilibria with its two neighbouring solids. In rev-vdW-DF2's tests of this slab with Cl, CO and an adatom, a finer k-mesh than the energies' moved an energy of adsorption by up to 0.007 eV (0.4%), a wider cell (where the site was the same) by 0.01 eV (0.6%), and more held layers by 0.05 eV (2.7%), where the percentages are of those energies' mean size. The clean slab has no moment in rev-vdW-DF2, but r²SCAN+rVV10 has a magnetic state that is 1 meV an atom lower, which isn't used.", "method": "Plane-wave PAW DFT. rev-vdW-DF2 made the structures and vibrations, from starts that learned potentials proposed, and r²SCAN+rVV10, optB88-vdW and RPBE are single points on those structures. optB88-vdW is close kin to rev-vdW-DF2, so their agreement shows little, and RPBE has no dispersion, so it binds large fragments too weakly. A star marks what is adsorbed. Each fragment is alone in its cell on a clean face, where a film that grows is crowded and rough. Energies are electronic, with no zero-point energy unless they say so. The slab is Al32Ru32, with its lowest 32 atoms held, in a cell of 1.01 nm² by 25 Å, with a dipole correction. Its k-mesh is 2×2 shifted for structures and 3×3 for energies, which are extrapolated from a Gaussian smearing of 0.2 eV. Each energy had a search for lower electronic states. rev-vdW-DF2's also tested for a magnet, and the other methods have spin only where it found one. Free molecules and solids were relaxed in rev-vdW-DF2 too, in cells and meshes of their own, and each method has one cutoff for them and the slab. Atoms count as bonded within 1.22 times the sum of their covalent radii plus 0.1 Å, and hollows of different stacking aren't told apart. Wavenumbers are with the slab held still, so by the reduced mass the stretch of a bond to one of its atoms is too low, by up to about half where that atom is much the lighter.", "search": "The learned potential PET-MAD relaxed 112 starts, which were made by docking it at random sites. It then tried 96 changes to the lowest. Another learned potential relaxed 144 more starts. DFT relaxed 4 of the proposed structures.", "known_errors": ["Against 9 binding energies of H, O and small molecules on Ru, Rh and Ir, derived from measurements, the mean absolute error was 0.33 eV (29% of the mean size) in rev-vdW-DF2, 0.49 (43%) in r²SCAN+rVV10, 0.33 (29%) in optB88-vdW and 0.29 (25%) in RPBE. In rev-vdW-DF2, all of them were too strong. RPBE's error is mostly that of NH₃ and two alkanes, which it binds too weakly or not at all. In rev-vdW-DF2, 7 differences between them of over 0.2 eV (0.61 on average) were 25% off, and 100% had the right sign. So rev-vdW-DF2 missed our pass mark (0.2 eV and 25%, with differences under 50% off and 85% right in sign). Trends between faces are barely tested. No measured case had a halogen, a precursor or a large ligand, or was on Mo or a compound.", "A random 75 early fragments were searched again, about three times as hard and from another seed. In rev-vdW-DF2 that found a state over 0.1 eV lower (3% of a mean formation energy) in 6 of them, by at most 0.8 eV. The larger ones among them had had about 50 to 65 starts on PET-MAD, where later ones have 112."], "first_starts_that_became_something_else_on_PET-MAD": {"cyclo[CCCHCHCH]*": 6, "CCHCHCC* + H*": 3, "cyclo[CCH(CHC)CH]*": 1, "CHCCHCHC*": 1}, "formation_energy_eV": {"reaction": "5 CH4(g) → CCHCHCHC* + 8.5 H2(g)", "rev-vdW-DF2": 4.62, "r²SCAN+rVV10": 5.21, "optB88-vdW": 4.67, "RPBE": 6.08, "range": "1.46 eV, 28% of their mean size (0.59 eV without RPBE)", "signs": "agree"}, "in_rev-vdW-DF2": {"bonded": "C to 1 Al and 2 Ru (×2)", "bonds_to_the_slab_Å": {"C1–Ru(s)": [1.99, 2.01], "C1–Al(s)": [2.23], "C8–Ru(s)": [1.99, 2.01], "C8–Al(s)": [2.23]}, "own_bonds_Å": {"C1–C2": 1.4, "C2–H3": 1.1, "C2–C4": 1.41, "C4–H5": 1.09, "C4–C6": 1.41, "C6–H7": 1.1, "C6–C8": 1.4}, "bader_charge_e": -1.35, "bader_charges_e": {"C1": -0.7, "C2": -0.02, "H3": 0.04, "C4": -0.01, "H5": 0.03, "C6": -0.02, "H7": 0.04, "C8": -0.7}, "work_function_eV": {"clean": 4.91, "with_it": 4.52}, "d_band_centre_of_the_bonded_atoms_when_clean_eV": -0.83, "largest_move_of_a_slab_atom_Å": 0.14, "wavenumbers_cm-1": "72 142 202 290 358 373 430 502 539 598 703 822 827 936 1002 1149 1180 1228 1318 1444 1455 3027 3031 3068", "poses_and_their_eV_above_it_on_the_structures_mesh": [["C to 1 Al and 2 Ru (×2)", 0.0], ["C to 1 Al and 2 Ru (×2)", 0.14]], "structure_Å": "C1 0.00 0.00 1.34; C2 0.36 -0.07 2.68; H3 -0.01 -0.91 3.29; C4 1.19 0.87 3.31; H5 1.42 0.71 4.37; C6 1.80 1.97 2.68; H7 2.47 2.60 3.29; C8 1.61 2.28 1.34; Al(s) 1.41 -1.11 0.02; Ru(s) -1.20 -1.01 0.08; Ru(s) 0.45 1.39 -0.01; Al(s) 3.13 1.32 0.02; Ru(s) 2.16 3.75 0.08"}, "run_times": ["a search for a fragment's poses with the learned potential PET-MAD (72 atoms): 645 s on 16 vCPUs (Intel Xeon).", "relaxations with a learned potential, and not DFT (72 atoms): 15 s on one shared H100.", "rev-vdW-DF2 relaxation of a slab, 5 runs (64 to 72 atoms): 22 to 293 s each on 16 vCPUs (AMD EPYC, Intel Xeon).", "rev-vdW-DF2 single point on a slab, with a search for lower electronic states, 3 runs (64 to 72 atoms): 15 to 615 s each on 16 vCPUs (AMD EPYC, Intel Xeon).", "r²SCAN+rVV10 single point on a slab, with a search for lower electronic states, 2 runs (64 to 72 atoms): 197 to 202 s each on 16 vCPUs (Intel Xeon).", "optB88-vdW single point on a slab, with a search for lower electronic states, 2 runs (64 to 72 atoms): 29 to 40 s each on 16 vCPUs (AMD EPYC, Intel Xeon).", "RPBE single point on a slab, with a search for lower electronic states, 2 runs (64 to 72 atoms): 24 to 64 s each on 16 vCPUs (AMD EPYC, Intel Xeon).", "rev-vdW-DF2 force constants of an adsorbate by finite differences in the DFT code, 2 runs (72 atoms): 285 to 490 s each on 16 vCPUs (AMD EPYC, Intel Xeon)."]}